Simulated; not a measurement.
{"formula": "Ba3PdIn", "space_group": "C2/m", "property": "Bader charges", "method": {"name": "r²SCAN, with Bader's analysis of the density", "program": "our DFT code", "known_error": "In our tests on over 100 crystals, our DFT code's and VASP's mean charges of an element differed by 0.01 e in the median, and by about 0.3 e at most, in perchlorates, where our DFT code's match a calculation with all the electrons."}, "notes": ["Sites are numbered by element in the order of the structure's list, and are given only where an element's atoms differ by 0.05 e or more.", "A Bader charge is not an oxidation state: in a salt it's usually smaller, and in an alloy it also counts how the atoms share the space.", "Our own script averages the atoms' charges, and gives any maximum of the density on a bond between two like atoms of a non-metal or metalloid to those atoms.", "Electrons between the atoms, as in an electride, count as an atom's unless the density has a maximum there.", "The remaining notes are on the crystal's structure and ground state.", "r²SCAN can give a metal moments that are too large, or that the real one lacks, and can choose the wrong order."], "caution": "The crystal's structure or ground state is in some doubt; see the notes after the results.", "values": {"mean_charges_e": {"Ba": 0.97, "Pd": -1.3, "In": -1.52}, "charges_of_unlike_sites_e": {"Ba1": 0.89, "Ba2": 0.9, "Ba3": 1.12}, "mean_basin_volumes_Å3": {"Ba": 37.4, "Pd": 34.8, "In": 56.6}, "electrons_outside_the_atoms_per_formula_unit": 0.08}, "structure": {"cell": {"a": 17.763, "b": 4.712, "c": 11.725, "beta": 122.96}, "sites": [["Ba", "4i", 0.0957, 0, 0.4532], ["Ba", "4i", 0.3343, 0, 0.1849], ["Ba", "4i", 0.3637, 0, 0.7918], ["Pd", "4i", 0.2665, 0, 0.4367], ["In", "4i", 0.0614, 0, 0.9257]], "relaxed_in": "r²SCAN", "starting_structure": "a calculated one from the Alexandria database"}, "ground_state": {"method": "r²SCAN", "program": "our DFT code", "energy_above_hull_meV_per_atom": 78, "magnetic_order": "ferromagnetic", "kind_of_order_is_decided_in_this_method": false}, "notes_on_the_results": {"notes": ["The density has maxima away from the nuclei, whose 0.08 electrons per formula unit belong to no atom.", "The remaining notes are on the crystal's structure and ground state.", "The magnetic order is undecided, since no order with opposed spins was tried."]}, "run_times": {"this_property": ["Our DFT code, r²SCAN single point with Bader charges (10 atoms, 240 k-points, spin-polarised): 76 s on 16 vCPUs (AMD EPYC)."]}}